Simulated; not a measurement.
{"material": "amorphous Si₇₂Ti₁₆Al₁₂ oxide", "family": "silicate glasses and oxynitrides", "design": {"base": "Si", "second": "Al", "second_percent": 12, "third": "Ti", "third_percent": 16, "fourth": null, "fourth_percent": 0, "nitrogen": 0}, "nominal_atomic_percent": {"Al": 4.08, "O": 65.99, "Si": 24.49, "Ti": 5.44}, "method": "One cell of this glass, which learned potentials quenched from the melt and DFT then relaxed. One cell's values scatter about the glass's. Springs kept the hot anions from pairing. So fast a quench leaves more disorder than a real glass has, and the composition may really crystallise or unmix. VASP then calculated the cells in r²SCAN+rVV10 at one k-point, without spin. A learned potential proposes how the ions follow a strain or a field, and directions in which it slides are pinned. That can leave one cell's modulus a fifth too high. The moduli are Voigt's averages, an upper bound. Neighbours are counted within 1.32 times the cation's usual distance to its three nearest anions, and their means are over the cations. The mean bond length averages each kind of bond's median. The formation energy is from the elements' crystals and molecules, with no correction. The electrons' responses are plain r²SCAN's. The spectrum is of independent electrons on a finer mesh, with the empty bands raised by HSE06's shift. Tauc's line is fitted where α is 30,000 to 200,000 per cm, and no gap is given where it ends well below the cells' lowest transitions. The index is at 633 nm, from ε∞ in a finite field, with that spectrum's dispersion.", "check_against_measurements": {"summary": "Against measurements on dense films and bulk glasses of oxides and oxynitrides, this method's mean error, and its root-mean-square error in a change, were: density 1% low and 5% (45 cases); Young's modulus 18% low and 21% (29 cases); index 1% high and 3% (34 cases); dielectric constant κ 3% low and 37% (76 cases); Tauc gap 13% low and 23% (31 cases, and 1 with no value). Over amorphous materials of all sorts, they were 1% high and 2% for 50 bond lengths, and 1% high and 13% for 53 coordination numbers. No formation energy or thermal conductivity was compared.", "properties": {"density": {"bar": "met", "least_change_taken_as_resolved": "12%"}, "Young's modulus": {"bar": "missed, with an error in a change of 21% (23% among films), against a bar of 11% and 64% for predicting no change", "least_change_taken_as_resolved": "26%"}, "refractive index": {"bar": "missed, with an error in a change of 4.1% among films, against a bar of 3.5% and 19% for predicting no change", "least_change_taken_as_resolved": "7%"}, "dielectric constant κ": {"bar": "missed, with an error in a change of 37% (45% among films), against a bar of 15% and 90% for predicting no change", "least_change_taken_as_resolved": "57%"}, "Tauc gap": {"bar": "missed, with an error in a change of 23%, against a bar of 9% and 39% for predicting no change", "least_change_taken_as_resolved": "26%"}, "mean bond length": {"bar": "missed, with an error in a change of 2.7% among films, against a bar of 2% and 22% for predicting no change", "least_change_taken_as_resolved": "4%"}, "mean coordination number": {"bar": "missed, with an error in a change of 13% (15% among films), against a bar of 10% and 69% for predicting no change", "least_change_taken_as_resolved": "17%"}}}, "atoms_in_the_cell": {"Al": 4, "O": 66, "Si": 25, "Ti": 5}, "density_g_per_cm3": 2.475, "youngs_modulus_gpa": 68.108, "mean_coordination": 4.088, "mean_bond_length_angstrom": 1.679, "formation_energy_ev_per_atom": -3.023, "static_dielectric_constant": 5.323, "refractive_index": 1.581, "bulk_modulus_gpa": 43.354, "shear_modulus_gpa": 27.503, "electronic_dielectric_constant": 2.453, "hse06_gap_between_levels_at_gamma_ev": 4.899, "failures": [], "structure_from_the_learned_potential": {"cubic_cell_side_angstrom": 11.201, "positions_angstrom": {"Al": [[4.179, 6.469, 6.644], [7.323, 6.131, 6.248], [1.569, 10.352, 4.441], [6.7, 10.394, 4.345]], "O": [[9.774, 2.015, 10.578], [9.707, 7.801, 9.449], [1.28, 6.578, 10.55], [7.664, 7.918, 2.303], [9.162, 9.525, 7.692], [0.992, 9.83, 0.927], [4.871, 6.935, 9.74], [10.072, 8.429, 5.388], [5.478, 0.908, 10.184], [0.482, 7.036, 7.65], [2.217, 4.139, 10.52], [9.963, 5.218, 9.632], [0.713, 9.114, 3.581], [8.486, 7.059, 7.13], [1.113, 0.778, 4.341], [0.91, 4.942, 1.477], [9.99, 0.118, 1.421], [7.099, 8.306, 8.943], [3.281, 5.84, 1.031], [3.753, 2.269, 0.358], [4.05, 7.34, 5.137], [5.457, 0.36, 4.558], [7.182, 2.373, 8.566], [8.005, 0.245, 9.816], [1.079, 0.597, 7.47], [3.146, 8.063, 2.719], [3.652, 8.316, 0.407], [7.872, 1.965, 1.28], [10.864, 2.272, 5.908], [8.094, 3.996, 11.034], [2.188, 9.379, 5.811], [10.366, 10.925, 5.974], [3.618, 0.387, 7.779], [4.558, 9.533, 9.001], [6.911, 6.615, 4.591], [10.088, 7.308, 2.859], [7.617, 0.168, 3.004], [3.443, 4.983, 6.293], [3.523, 10.872, 0.572], [0.515, 3.176, 3.458], [4.263, 2.68, 5.209], [5.377, 6.818, 2.264], [9.712, 8.821, 0.761], [6.217, 0.017, 7.87], [9.81, 1.36, 3.695], [9.846, 1.163, 8.152], [9.462, 9.811, 3.412], [4.782, 9.641, 6.317], [2.599, 2.735, 7.312], [6.296, 2.518, 3.414], [10.007, 3.431, 1.551], [8.871, 6.361, 0.563], [5.844, 6.546, 7.336], [7.297, 5.846, 9.558], [5.813, 8.949, 3.796], [5.128, 3.475, 7.563], [7.859, 10.009, 5.507], [7.482, 4.481, 6.746], [5.558, 0.764, 1.586], [3.045, 10.337, 3.425], [2.067, 1.629, 9.659], [6.744, 2.14, 5.972], [1.865, 9.035, 9.03], [1.186, 2.38, 0.944], [10.511, 10.698, 10.201], [3.218, 7.412, 7.791]], "Si": [[9.304, 0.095, 2.869], [9.079, 7.579, 1.589], [6.707, 0.918, 9.123], [10.822, 0.983, 6.9], [9.297, 9.703, 6.095], [8.596, 8.148, 8.3], [3.833, 3.477, 6.577], [2.365, 1.344, 8.085], [10.449, 8.572, 3.813], [4.796, 10.492, 7.687], [2.287, 2.576, 10.954], [5.641, 1.932, 4.815], [6.462, 7.475, 3.305], [8.97, 2.836, 0.492], [6.251, 6.908, 8.937], [0.379, 3.466, 1.871], [8.561, 5.418, 10.47], [10.651, 10.12, 0.51], [0.011, 1.919, 4.349], [4.571, 0.875, 0.323], [3.935, 7.181, 1.623], [6.777, 1.468, 2.306], [1.912, 5.406, 0.289], [6.701, 3.179, 7.224], [9.554, 0.7, 9.668]], "Ti": [[3.975, 9.02, 4.756], [11.06, 6.636, 9.307], [1.716, 8.367, 7.402], [3.541, 8.259, 9.65], [2.666, 9.674, 1.675]]}}, "structure_relaxed_by_dft": {"cubic_cell_side_angstrom": 11.221, "positions_angstrom": {"Al": [[4.188, 6.541, 6.6], [7.324, 6.139, 6.244], [1.608, 10.344, 4.456], [6.759, 10.434, 4.335]], "O": [[9.806, 2.042, 10.609], [9.722, 7.807, 9.451], [1.267, 6.558, 10.525], [7.622, 7.878, 2.279], [9.184, 9.538, 7.703], [0.95, 9.795, 0.917], [4.88, 6.949, 9.713], [10.042, 8.437, 5.379], [5.501, 0.911, 10.267], [0.492, 7.097, 7.645], [2.166, 4.083, 10.473], [9.964, 5.219, 9.604], [0.68, 9.154, 3.628], [8.491, 7.068, 7.128], [1.174, 0.757, 4.297], [0.983, 4.93, 1.46], [10.0, 0.114, 1.41], [7.109, 8.32, 8.935], [3.364, 5.783, 0.836], [3.722, 2.239, 0.364], [4.049, 7.466, 5.111], [5.461, 0.319, 4.626], [7.192, 2.417, 8.637], [8.046, 0.286, 9.88], [1.123, 0.599, 7.456], [2.773, 7.872, 2.472], [3.734, 8.341, 0.368], [7.899, 2.012, 1.318], [10.928, 2.246, 5.894], [8.108, 4.014, 11.051], [2.241, 9.484, 5.883], [10.43, 10.92, 5.995], [3.667, 0.429, 7.807], [4.586, 9.608, 9.12], [6.876, 6.624, 4.594], [10.081, 7.339, 2.825], [7.637, 0.191, 3.01], [3.501, 5.02, 6.275], [3.527, 10.858, 0.642], [0.537, 3.164, 3.447], [4.272, 2.659, 5.27], [5.257, 6.9, 2.328], [9.655, 8.857, 0.738], [6.266, 0.055, 7.958], [9.868, 1.328, 3.698], [9.902, 1.167, 8.167], [9.435, 9.811, 3.388], [4.871, 9.644, 6.482], [2.614, 2.775, 7.367], [6.318, 2.497, 3.49], [10.04, 3.484, 1.545], [8.88, 6.382, 0.523], [5.849, 6.574, 7.311], [7.306, 5.856, 9.543], [5.855, 8.997, 3.831], [5.14, 3.497, 7.606], [7.89, 10.091, 5.532], [7.485, 4.488, 6.753], [5.558, 0.808, 1.631], [3.109, 10.169, 3.471], [2.057, 1.57, 9.68], [6.742, 2.116, 6.047], [1.892, 9.065, 9.068], [1.157, 2.355, 0.933], [10.537, 10.725, 10.21], [3.244, 7.472, 7.777]], "Si": [[9.325, 0.087, 2.862], [9.054, 7.595, 1.566], [6.737, 0.96, 9.213], [10.875, 0.973, 6.906], [9.322, 9.73, 6.107], [8.61, 8.159, 8.299], [3.849, 3.509, 6.614], [2.385, 1.358, 8.103], [10.438, 8.585, 3.808], [4.846, 10.555, 7.812], [2.26, 2.536, 10.963], [5.647, 1.904, 4.88], [6.422, 7.501, 3.314], [8.995, 2.868, 0.502], [6.261, 6.919, 8.915], [0.397, 3.473, 1.863], [8.57, 5.428, 10.458], [10.637, 10.125, 0.494], [0.058, 1.894, 4.333], [4.557, 0.851, 0.371], [3.862, 7.136, 1.542], [6.795, 1.499, 2.329], [1.925, 5.371, 0.212], [6.712, 3.193, 7.274], [9.597, 0.727, 9.692]], "Ti": [[4.073, 9.182, 4.912], [11.068, 6.635, 9.284], [1.729, 8.426, 7.434], [3.574, 8.286, 9.664], [2.613, 9.583, 1.662]]}}, "run_times": ["melt and quench on the learned potential PET-MAD-S 1.6 (with VASP's single points, to correct its pressure), 6 runs (97 to 100 atoms): 7,758 to 8,314 s each on 4 vCPUs (AMD EPYC).", "r²SCAN+rVV10 relaxation in VASP, 6 runs (97 to 100 atoms): 368 to 2,420 s each on 16 vCPUs (AMD EPYC, Intel Xeon).", "r²SCAN response to a field in VASP, 4 runs (97 to 100 atoms): 1,287 to 2,183 s each on 16 vCPUs (AMD EPYC).", "r²SCAN+rVV10 force constants in VASP, 4 runs (97 to 100 atoms): 740 to 1,222 s each on 16 vCPUs (AMD EPYC, Intel Xeon).", "r²SCAN+rVV10 elastic constants in VASP, 4 runs (97 to 100 atoms): 737 to 1,630 s each on 16 vCPUs (AMD EPYC, Intel Xeon).", "HSE06 levels in VASP, 4 runs (97 to 100 atoms): 97 to 184 s each on 16 vCPUs (AMD EPYC).", "r²SCAN optical spectrum in VASP, 4 runs (97 to 100 atoms): 381 to 937 s each on 16 vCPUs (AMD EPYC, Intel Xeon).", "r²SCAN response to a field in VASP (again, by damped steps, as the Born charges had missed their sum rule), 3 runs (100 atoms): 1,617 to 2,883 s each on 16 vCPUs (AMD EPYC, Intel Xeon).", "r²SCAN+rVV10 elastic constants in VASP, with no result, 2 runs: 1,397 to 1,668 s each on 16 vCPUs (AMD EPYC)."]}